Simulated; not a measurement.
{"formula": "Gd2SnRuO7", "space_group": "Fd-3m", "property": "random alloy", "of": {"alloy": "Gd2(Sn1-xRux)2O7", "x": 0.5}, "method": {"name": "r²SCAN on a special quasirandom cell of 88 atoms, at 0 K and without the entropy of mixing; the gap is HSE06's without spin–orbit coupling, from that cell's highest filled level to its lowest empty one", "program": "The DFT code, and icet 4.0 for the arrangement", "known_error": "In our one test on a magnet of a 4d or 5d metal HSE06's gap was about 2 eV wider than the measured one, and in 44 magnetic insulators of 3d metals it missed by 0.7 eV on average."}, "notes": ["The gap is that of one small arrangement, whose outermost levels may lie on a few atoms, so it can differ in a larger cell.", "Without a U, r²SCAN's gap in a compound with moments on an open d shell can be several times too narrow, or missing.", "HSE06 can hold up the moments of an open d shell, and open a false gap in a compound that is really a metal, or make a real gap far too wide.", "r²SCAN can choose the wrong magnetic order for an end member, or give one to a crystal that really has none.", "Spin–orbit coupling is left out, though it is strong on Ru, and can change or remove the moments, and with them the order and any gap.", "The distances are means over each shared site's 6 nearest atoms."], "structure": {"origin_choice": 2, "cell": {"a": 10.359}, "sites": [["Gd", "16c", 0, 0, 0], [{"Sn": 0.5, "Ru": 0.5}, "16d", 0.5, 0.5, 0.5], ["O", "8a", 0.125, 0.125, 0.125], ["O", "48f", 0.4147, 0.125, 0.125]], "relaxed_in": "r²SCAN", "starting_structure": "one between the relaxed Gd2Sn2O7 and Gd2Ru2O7, both begun in the structure of Gd2Sn2O7, which is a calculated one from the Materials Project"}, "values": {"band_gap_eV": 2.18, "mixing_energy_meV_per_atom": 11.9, "interaction_parameter_eV_per_shared_site": 0.262, "formation_energy_eV_per_atom": -2.587, "net_spin_moment_μB_per_atom": 0.0, "mean_sizes_of_spin_moments_in_atomic_spheres_μB": {"Gd": 6.84, "Ru": 1.21}, "density_g_per_cm3": 7.72, "volume_Å3_per_atom": 12.63, "volume_above_vegards_law_percent": 0.1, "mean_nearest_neighbour_distances_Å": {"Sn–O": 2.06, "Ru–O": 2.01}}, "ground_state": {"method": "r²SCAN", "program": "dft", "energy_above_hull_meV_per_atom": 12}, "notes_on_the_results": {"notes": ["The cell's spins were started in the antiferromagnetic order that was found for Gd2Ru2O7. No other start was tried, so a lower state may exist, and a real alloy's spins may be disordered. The mixing energy is taken from each end member's own lowest state, which for Gd2Sn2O7 is antiferromagnetic.", "The search for the arrangement kept half of the Ru atoms on the sites of each direction of spin, as a random alloy has them on average.", "The structure is the supercell's average, in Gd2Sn2O7's symmetry, and the atoms lie up to 0.06 Å from its sites. A learned potential took the relaxation's first steps, and DFT finished it.", "The formation energy is relative to ferromagnetic hcp Gd, hcp Ru, grey Sn and O₂ molecules."]}, "run_times": {"this_property": ["r²SCAN single point, 8 runs (22 atoms, spin-polarised): from 6 s (3×3×3 k-mesh, light settings) to 40 s (5×5×5 k-mesh) on 4 vCPUs, summing to 2.2 min.", "r²SCAN single point, 3 runs (spin-polarised): from 14 s (44 atoms, 32 k-points, light settings) to 6.6 min (88 atoms, 45 k-points) on 16 vCPUs, summing to 7.1 min.", "r²SCAN relaxation (22 atoms, 3×3×3 k-mesh, spin-polarised, 5 steps): 15 s on 4 vCPUs (Intel Xeon 6975P-C).", "r²SCAN relaxation (88 atoms, 3×3×3 k-mesh, spin-polarised, 5 steps): 9.3 min on 16 vCPUs (Intel Xeon).", "r²SCAN single point with band energies (22 atoms, 5×5×5 k-mesh, bands at 51 k-points, spin-polarised): 4 s on one H100 GPU.", "r²SCAN single point with band energies, 2 runs (22 atoms, spin-polarised): 25 s (3×3×3 k-mesh, bands at 10 k-points) and 68 s (5×5×5 k-mesh, bands at 4 k-points) on 4 vCPUs (Intel Xeon).", "r²SCAN single point with band energies, 2 runs (88 atoms, 45 k-points, spin-polarised): 16 min (bands at 75 k-points) and 46 min (bands at 126 k-points) on 16 vCPUs (Intel Xeon).", "r²SCAN+SOC single point with band energies (22 atoms, 3×3×3 k-mesh, bands at 10 k-points): 99 s on 16 vCPUs (AMD EPYC).", "The learned potential PET-OMat, first guess at the structure, which DFT may not use (22 atoms): 9 s on 4 vCPUs (AMD EPYC).", "r²SCAN single point, 4 runs (22 atoms, spin-polarised): from 22 s (128 k-points, light settings) to 35 s (4×4×4 k-mesh) on 4 vCPUs (Intel Xeon), summing to 1.9 min.", "r²SCAN single point, 28 runs (spin-polarised): from 11 s (22 atoms, 5×5×5 k-mesh, light settings) to 88 s (22 atoms, 432 k-points) on 16 vCPUs (Intel Xeon), summing to 13 min.", "r²SCAN relaxation, 4 runs (spin-polarised): from 23 s (22 atoms, 5×5×5 k-mesh, 6 steps) to 61 s (44 atoms, 36 k-points, 5 steps) on 16 vCPUs (Intel Xeon), summing to 2.8 min.", "r²SCAN single point with band energies, 2 runs (44 atoms, 216 k-points, spin-polarised): 98 s (bands at 48 k-points) and 2.7 min (bands at 8 k-points) on 16 vCPUs (Intel Xeon).", "The learned potential PET-OMat, relaxations of the shaken end members, with the choice of their supercell (88 atoms): 25 s on 4 vCPUs (AMD EPYC).", "icet and the learned potential PET-OMat, search for a special quasirandom structure, and its relaxation to start DFT from, 2 runs (88 atoms): 34 to 64 s each on 4 vCPUs (AMD EPYC).", "HSE06 single point with band energies (88 atoms, 8 k-points, bands at 3 k-points, spin-polarised): 12 min on 32 vCPUs (Intel Xeon).", "Together these used 34 vCPU-hours and 4 s of an H100.", "Of these, the runs added for a random alloy's supercell (methods run: r²SCAN, a learned potential, HSE06) used 33 vCPU-hours and 4 s of an H100.", "A calculation may also rest on runs that weren't added for it.", "Its runs, timed or not, include those on its pure end members."]}}